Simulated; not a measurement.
{"formula": "La3Mg7Ge4", "space_group": "C2/m", "property": "plasma frequency and Fermi velocity", "method": {"name": "r²SCAN", "program": "The DFT code and BoltzTraP2 26.3.1", "known_error": "In our tests on 28 metals, its plasma frequencies missed the measured ones by 13% in the median and were mostly too high, most of all in the magnets Fe and FeSn, at 1.7 and 2.6 times the measured."}, "notes": ["BoltzTraP2 interpolated the bands from 3989 irreducible k-points. The sums over the Fermi surface are at 300 K, without spin–orbit coupling. The plasma frequency is Drude's, unscreened. All electrons are taken to have one mean free path λ, which isn't calculated. Correlations that make electrons heavier are left out."], "structure": {"cell": {"a": 16.925, "b": 4.434, "c": 10.544, "beta": 124.54}, "sites": [["La", "2a", 0, 0, 0], ["La", "4i", 0.3086, 0, 0.2998], ["Mg", "2c", 0, 0, 0.5], ["Mg", "4i", 0.1622, 0, 0.4308], ["Mg", "4i", 0.3185, 0, 0.9797], ["Mg", "4i", 0.4905, 0, 0.7007], ["Ge", "4i", 0.119, 0, 0.8412], ["Ge", "4i", 0.3439, 0, 0.7381]], "relaxed_in": "r²SCAN", "starting_structure": "a calculated one from the Alexandria database"}, "values": {"plasma_frequency_eV": 1.82, "rms_fermi_velocity_1e5_m_per_s": 3.13, "resistivity_times_mean_free_path_1e-16_ohm_m2": 51.0, "lowest_plasma_frequency_eV": 1.61, "highest_plasma_frequency_eV": 2.13, "resistivity_times_mean_free_path_along_best_axis_1e-16_ohm_m2": 38.9, "resistivity_times_mean_free_path_along_worst_axis_1e-16_ohm_m2": 64.4}, "ground_state": {"method": "r²SCAN", "program": "dft", "energy_above_hull_meV_per_atom": 26, "magnetic_order": "none"}, "notes_on_the_results": {"notes": ["The plasma frequency is 2.13 eV along b, 1.68 at 19° from a and 1.61 at 19° from the normal to the ab plane, with a root mean square of 1.82. On their own k-mesh, these sums have 0.30 states per eV and atom at the Fermi level.", "The resistivity times λ is 38.9 × 10⁻¹⁶ Ω m² along b, 56.9 along [10−1] and 64.4 at 22° from the normal to the ab plane, with a harmonic mean of 51.0."]}, "run_times": {"this_property": ["r²SCAN single point with band energies, 10 runs (14 atoms, 135 k-points): from 18 s (bands at 85 k-points) to 1.8 min (bands at 1,994 k-points) on 16 vCPUs (AMD EPYC), summing to 8.4 min.", "BoltzTraP2, band interpolation and Boltzmann transport, 4 runs (14 atoms, 5 bands): from 2 s (85 irreducible k-points) to 6 s (1,256 irreducible k-points) on 4 vCPUs (AMD EPYC), summing to 12 s.", "BoltzTraP2, band interpolation and Boltzmann transport (14 atoms, 5 bands, 3,989 irreducible k-points): 32 s on 32 vCPUs (AMD EPYC).", "Together these used 2.5 vCPU-hours."]}}